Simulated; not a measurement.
{"formula": "Pd4Au2Ga", "space_group": "P1", "property": "electric field gradients and quadrupole couplings", "method": {"name": "r²SCAN", "program": "our DFT code", "known_error": "These runs use's own PAW data, which differ from the ground state's."}, "notes": ["The gradients are for atoms at rest. Vzz is the tensor's principal value of largest size. A coupling is the size of eQVzz/h, for the isotope's tabulated quadrupole moment Q (Stone, IAEA, INDC(NDS)-0833, 2021). A site's number counts its element's sites in the structure's order.", "Spin–orbit coupling is left out, which can move the gradients at and beside Au. In our tests it moved some heavy elements' by next to nothing, and Bi's in Bi₂Se₃ by over half."], "caution": "Some of these results are doubtful; see the notes after them.", "values": {"sites": {"Pd1": {"Vzz_1e21_V_per_m2": 3.26, "asymmetry": 0.2, "isotope": "105Pd", "quadrupole_coupling_size_MHz": 51.9, "highest_NQR_line_MHz": 15.5}, "Pd2": {"Vzz_1e21_V_per_m2": -5.19, "asymmetry": 0.62, "isotope": "105Pd", "quadrupole_coupling_size_MHz": 82.8, "highest_NQR_line_MHz": 23.3}, "Pd3": {"Vzz_1e21_V_per_m2": 3.22, "asymmetry": 0.72, "isotope": "105Pd", "quadrupole_coupling_size_MHz": 51.3, "highest_NQR_line_MHz": 14.2}, "Pd4": {"Vzz_1e21_V_per_m2": -1.81, "asymmetry": 0.7, "isotope": "105Pd", "quadrupole_coupling_size_MHz": 28.9, "highest_NQR_line_MHz": 8.02}, "Pd5": {"Vzz_1e21_V_per_m2": 6.03, "asymmetry": 0.37, "isotope": "105Pd", "quadrupole_coupling_size_MHz": 96.3, "highest_NQR_line_MHz": 28.2}, "Pd6": {"Vzz_1e21_V_per_m2": 3.59, "asymmetry": 0.6, "isotope": "105Pd", "quadrupole_coupling_size_MHz": 57.2, "highest_NQR_line_MHz": 16.2}, "Pd7": {"Vzz_1e21_V_per_m2": -4.83, "asymmetry": 0.8, "isotope": "105Pd", "quadrupole_coupling_size_MHz": 77.0, "highest_NQR_line_MHz": 21.1}, "Pd8": {"Vzz_1e21_V_per_m2": -3.37, "asymmetry": 0.36, "isotope": "105Pd", "quadrupole_coupling_size_MHz": 53.7, "highest_NQR_line_MHz": 15.7}, "Au1": {"Vzz_1e21_V_per_m2": -4.07, "asymmetry": 0.49, "Vzz_axis": "at 17° to its shortest bond (to Au)", "isotope": "197Au", "quadrupole_coupling_size_MHz": 53.8, "highest_NQR_line_MHz": 28.0}, "Au2": {"Vzz_1e21_V_per_m2": 4.54, "asymmetry": 0.29, "Vzz_axis": "at 20° to its shortest bond (to Ga)", "isotope": "197Au", "quadrupole_coupling_size_MHz": 60.1, "highest_NQR_line_MHz": 30.5}, "Au3": {"Vzz_1e21_V_per_m2": 1.73, "asymmetry": 0.89, "Vzz_axis": "at 46° to its shortest bond (to Pd)", "isotope": "197Au", "quadrupole_coupling_size_MHz": 22.9, "highest_NQR_line_MHz": 12.9}, "Au4": {"Vzz_1e21_V_per_m2": -5.74, "asymmetry": 0.98, "isotope": "197Au", "quadrupole_coupling_size_MHz": 75.9, "highest_NQR_line_MHz": 43.6}, "Ga1": {"Vzz_1e21_V_per_m2": -6.8, "asymmetry": 0.44, "isotope": "69Ga", "quadrupole_coupling_size_MHz": 28.1, "highest_NQR_line_MHz": 14.5}, "Ga2": {"Vzz_1e21_V_per_m2": -6.07, "asymmetry": 0.53, "isotope": "69Ga", "quadrupole_coupling_size_MHz": 25.1, "highest_NQR_line_MHz": 13.1}}}, "structure": {"cell": {"a": 5.523, "b": 6.599, "c": 7.129, "alpha": 113.48, "beta": 101.48, "gamma": 103.37}, "sites": [["Pd", "1a", 0, 0, 0], ["Pd", "1a", 0.0223, 0.214, 0.7415], ["Pd", "1a", 0.0944, 0.7669, 0.5744], ["Pd", "1a", 0.2, 0.3318, 0.4469], ["Pd", "1a", 0.2982, 0.8779, 0.2739], ["Pd", "1a", 0.5048, 0.0154, 0.9882], ["Pd", "1a", 0.5831, 0.5748, 0.8655], ["Pd", "1a", 0.7042, 0.3346, 0.4703], ["Au", "1a", 0.4071, 0.4373, 0.1544], ["Au", "1a", 0.6036, 0.7739, 0.5909], ["Au", "1a", 0.8051, 0.9017, 0.2959], ["Au", "1a", 0.9033, 0.4393, 0.1336], ["Ga", "1a", 0.1052, 0.6293, 0.851], ["Ga", "1a", 0.4649, 0.1494, 0.6822]], "relaxed_in": "r²SCAN", "starting_structure": "a calculated one from the Alexandria database"}, "ground_state": {"method": "r²SCAN", "program": "our DFT code", "energy_above_hull_meV_per_atom": 44, "magnetic_order": "none"}, "notes_on_the_results": {"notes": ["At Au3, a coarser mesh of k-points changes the gradient by 22%.", "By Löwdin's projections in our DFT code, Au1's d orbitals hold 9.72 electrons, and dxy + dx²−y² − (dxz + dyz)/2 − dz² is +0.02, with z along the axis of Vzz; Au2's d orbitals hold 9.70 electrons, and dxy + dx²−y² − (dxz + dyz)/2 − dz² is +0.03, with z along the axis of Vzz; Au4's d orbitals hold 9.72 electrons, and dxy + dx²−y² − (dxz + dyz)/2 − dz² is +0.01, with z along the axis of Vzz. These counts move charge from anions to cations, so they compare only between sites with like neighbours, and to about 0.03 electron. A positive imbalance makes Vzz more positive, but uneven p orbitals, which aren't counted, often outweigh it.", "The gradient at Pd1, Pd2, Pd3, Pd4, Pd5, Pd6, Pd7 and Pd8 is what is left of large parts that cancel. In our repeats of gradients over 0.3 × 10²¹ V/m² that passed our other checks, our DFT code's and VASP's sizes differed by over a quarter at 3 of 36 sites of Pd.", "The gradient at Au1, Au2, Au3 and Au4 is less sure than the known error says. Those of linear gold(I) were 11 to 38% too small, and those of square-planar gold(III) up to 1.9 mm/s off, most of all where the measured one is near zero.", "At Pd1, Pd2, Pd3, Pd4, Pd5, Pd6, Pd7, Pd8, Ga1 and Ga2, a coarser mesh of k-points may change the gradient by up to a quarter, or by 0.04 × 10²¹ V/m² where it is small.", "Where the asymmetry is near 1, Vzz's sign and axis say little."]}, "run_times": {"this_property": ["Our DFT code, r²SCAN single point with electric field gradients (14 atoms, 960 k-points): 88 s on 16 vCPUs (Intel Xeon).", "Our DFT code, r²SCAN single point with electric field gradients on a coarser k-mesh as a check (14 atoms, 432 k-points): 1.8 min on 16 vCPUs (Intel Xeon).", "Our DFT code, r²SCAN single point (14 atoms, 432 k-points): 1.7 min on 16 vCPUs (Intel Xeon).", "Together these used 79 vCPU-minutes."]}}